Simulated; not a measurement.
{"formula": "CaGd2O4", "space_group": "Fd-3m", "property": "lattice thermal conductivity", "of": {"temperature_K": 600}, "method": {"name": "the phonons' Boltzmann equation with three-phonon, four-phonon and isotope scattering but none by spins, and wave-like tunnelling between branches, on forces from r²SCAN", "program": "The DFT code, phono3py 4.13 and FourPhonon 1.3, with our own scripts for the force constants", "known_error": "In our test of r²SCAN near 300 K on 7 crystals with such strongly damped phonons, it was typically a factor of 1.4 from the measured value, and mostly too low. None of those was a metal or a magnet, or held hydrogen."}, "notes": ["The crystal is taken as perfectly ordered, and any mixing of its elements on one kind of site, as in a solid solution, would usually lower the conductivity, and greatly if their masses differ widely.", "The conductivity is a mean over directions, for the perfect lattice as it is at 0 K, whether or not that survives to this temperature.", "The force constants were fitted to the forces in 44 randomly displaced supercells, with Born charges found by perturbation theory with PBEsol, on the crystal as relaxed in that.", "The strongest bonds set the cubic forces' share, which says little of a loosely held atom.", "The carriers' medians are weighted by the heat that each mode carries, and that of the free path needn't be the product of the other two. These medians follow whichever modes still carry the heat, so more scattering can raise them.", "Branches are counted from the lowest at each wavevector.", "The phonons' mesh has 729 wavevectors, and a listed mode's share of the heat is that of all its equivalent wavevectors together. The modes nearest Γ also stand for the longer waves that the mesh misses, so their shares, and those of the lowest frequencies, depend on the mesh.", "Tunnelling between branches is in the conductivity, and is left out of the shares of the heat and of the medians.", "The grains' walls are taken to scatter every phonon.", "The heat capacity and the diffusivity too are the vibrations' alone.", "Wavevectors q are in the reciprocal axes of the conventional cell.", "The remaining notes are on the crystal's structure and ground state.", "The gap in r²SCAN is typically 20 to 30% too narrow, by our tests.", "r²SCAN can choose the wrong magnetic order, or give one to a crystal that really has none."], "caution": "Some of these results are doubtful; see the notes after them.", "structure": {"origin_choice": 2, "cell": {"a": 9.734}, "sites": [["Ca", "8a", 0.125, 0.125, 0.125], ["Gd", "16d", 0.5, 0.5, 0.5], ["O", "32e", 0.262, 0.262, 0.262]], "relaxed_in": "r²SCAN", "starting_structure": "a calculated one from the Materials Project"}, "values": {"conductivity_W_per_m_K": 5.7, "isotopically_pure_conductivity_W_per_m_K": 5.7, "conductivity_in_100_nm_grains_W_per_m_K": 3.4, "frequency_below_which_heat_is_carried_in_100_nm_grains_cm-1": {"50%": 64, "90%": 125}, "percent_of_heat_by_the_lowest_three_branches_in_100_nm_grains": 66, "lattice_thermal_diffusivity_mm2_per_s": 2.4, "isochoric_heat_capacity_MJ_per_m3_K": 2.4, "heat_carriers": {"median_free_path_nm": 65, "median_speed_km_per_s": 2.6, "median_lifetime_ps": 22, "percent_of_heat_capacity_that_carries_half_the_heat": 0.57}, "frequency_below_which_heat_is_carried_cm-1": {"50%": 43, "90%": 102}, "percent_of_heat_by_frequency_cm-1": {"0 to 20": 11, "20 to 40": 37, "40 to 60": 17, "60 to 80": 16, "80 to 100": 8, "100 to 120": 4, "120 to 140": 1, "140 to 160": 1, "over 160": 5}, "percent_of_heat_by_branch": {"1": 26, "2": 31, "3": 22, "4": 4, "5": 3, "6": 8, "7 to 42": 7}, "modes_that_carry_the_most_heat": [{"branch": 3, "at": "q = (1/9, 1/9, 1/9)", "equivalent_wavevectors": 8, "frequency_cm-1": 37, "speed_km_per_s": 5.5, "lifetime_ps": 45, "percent_of_heat": 9.2}, {"branch": 1, "at": "q = (1/9, 1/9, 1/9)", "equivalent_wavevectors": 8, "frequency_cm-1": 17, "speed_km_per_s": 2.5, "lifetime_ps": 130, "percent_of_heat": 5.6}, {"branch": 2, "at": "q = (1/9, 1/9, 1/9)", "equivalent_wavevectors": 8, "frequency_cm-1": 17, "speed_km_per_s": 2.5, "lifetime_ps": 130, "percent_of_heat": 5.6}, {"branch": 3, "at": "q = (2/9, 0, 0)", "equivalent_wavevectors": 6, "frequency_cm-1": 39, "speed_km_per_s": 5.1, "lifetime_ps": 40, "percent_of_heat": 5.0}, {"branch": 1, "at": "q = (1/3, 1/9, 1/9)", "equivalent_wavevectors": 24, "frequency_cm-1": 35, "speed_km_per_s": 2.9, "lifetime_ps": 35, "percent_of_heat": 4.2}, {"branch": 2, "at": "q = (2/9, 2/9, 0)", "equivalent_wavevectors": 12, "frequency_cm-1": 33, "speed_km_per_s": 3.0, "lifetime_ps": 51, "percent_of_heat": 3.7}, {"branch": 2, "at": "q = (1/3, 1/9, 1/9)", "equivalent_wavevectors": 24, "frequency_cm-1": 35, "speed_km_per_s": 2.5, "lifetime_ps": 36, "percent_of_heat": 3.4}, {"branch": 2, "at": "q = (2/9, 0, 0)", "equivalent_wavevectors": 6, "frequency_cm-1": 23, "speed_km_per_s": 2.9, "lifetime_ps": 80, "percent_of_heat": 3.2}], "heat_capacity_weighted_anharmonic_linewidth_percent_of_frequency": 4.4, "cubic_forces_at_classical_thermal_displacements_percent_of_harmonic": 23, "four_phonon_percent_of_heat_carrying_phonons_scattering": 9, "tunnelling_percent_of_conductivity": 8}, "ground_state": {"method": "r²SCAN", "program": "dft", "energy_above_hull_meV_per_atom": 78, "magnetic_order": "antiferromagnetic"}, "notes_on_the_results": {"notes": ["The forces are those of the antiferromagnetic state that was calculated, at 0 K. Its spins then have less symmetry than the crystal, so the fit averages the force constants over their domains, and misses the harmonic forces by 1.5%. Heat that the spins carry is left out, and so is their scattering of phonons. That scattering would lower the lattice's part, above all where the spins are disordered. In our test at 300 K, MnF₂, MnO and MnTe, and NiO and Fe₂O₃ with a U, came out at 0.7 to 1.4 times their measured conductivities, but Cr₂O₃ at 3.4 times.", "The conductivity would be 9% higher without four-phonon scattering, and unchanged in the relaxation-time approximation.", "Our own correction for the longest sound waves, which phono3py's mesh samples poorly, gives 14% of the conductivity.", "Tunnelling isn't calculated again for the mean values without four-phonon scattering, with one isotope of each element and in grains, but is held at 0.47 W/(m K).", "By the fitted force constants, the lowest optical mode at Γ is 63 cm⁻¹, with 96% of its kinetic energy on Gd; and the lowest mode of the waves that double the cell, at L, is 56 cm⁻¹, moving the atoms mostly across the wavevector, with 86% of its kinetic energy on Gd and 11% on O.", "At 600 K its phonons are strongly damped. Heat then also shifts their frequencies, which is left out, and can change the value by a third or more.", "A separate calculation of its harmonic spectrum, by frozen waves, found no imaginary mode at its own wavevectors."]}, "run_times": {"this_property": ["Drawing of randomly displaced supercells: 1 s on 4 vCPUs (Intel Xeon).", "r²SCAN single point, 20 runs (spin-polarised): from 22 s (42 atoms, 4 k-points) to 2.4 min (42 atoms, 9 k-points) on 4 vCPUs, summing to 14 min.", "r²SCAN single point, 27 runs (spin-polarised): from 11 s (42 atoms, 9 k-points) to 54 s (70 atoms, 9 k-points) on 16 vCPUs, summing to 10 min.", "r²SCAN single point (70 atoms, 9 k-points, spin-polarised): 4 s on one H100 GPU.", "PBEsol single point, 2 runs (14 atoms, spin-polarised): 8 s (4×4×4 k-mesh) and 31 s (192 k-points) on 4 vCPUs.", "PBEsol relaxation (14 atoms, 4×4×4 k-mesh, spin-polarised, 6 steps): 24 s on 4 vCPUs (Intel Xeon 6975P-C).", "PBEsol single point with band energies (14 atoms, 192 k-points, bands at 51 k-points, spin-polarised): 17 s on 16 vCPUs (AMD EPYC).", "PBEsol single point with band energies (14 atoms, 192 k-points, bands at 4 k-points, spin-polarised): 29 s on 4 vCPUs (Intel Xeon Platinum 8375C).", "PBEsol DFPT permittivity and Born charges with their ground state (14 atoms, 75 k-points, spin-polarised): 6.3 min on 4 vCPUs (Intel Xeon 6975P-C).", "phono3py and FourPhonon, phonon Boltzmann transport with three-phonon scattering and randomly sampled four-phonon processes, after a fit of force constants to given forces (14 atoms, 729 three-phonon q-points): 89 s on 16 vCPUs (Intel Xeon).", "Together these used 4.6 vCPU-hours and 4 s of an H100."]}}